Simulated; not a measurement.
{"formula": "TlSrInF6", "space_group": "Imma", "property": "electric field gradients and quadrupole couplings", "method": {"name": "r²SCAN", "program": "dft", "known_error": "In our tests on 74 crystals, 83 quadrupole couplings of various elements lay typically 10% from the measured ones, and within 25% four times in five, though small ones can be far off."}, "notes": ["The gradients are for atoms at rest. Vzz is the tensor's principal value of largest size. A coupling is the size of eQVzz/h, for the isotope's tabulated quadrupole moment Q (Stone, IAEA, INDC(NDS)-0833, 2021). A site's number counts its element's sites in the structure's order.", "Spin–orbit coupling is left out, which can move the gradients at and beside Tl and In. In our tests it moved some heavy elements' by next to nothing, and Bi's in Bi₂Se₃ by over half.", "We haven't compared a gradient at Tl with measurement, so the known error doesn't cover it.", "The remaining notes are on the crystal's structure and ground state.", "Without spin–orbit coupling, the gap in r²SCAN of a halide of Tl or Pb is typically about 10% too narrow."], "caution": "Some of these results are doubtful; see the notes after them.", "structure": {"cell": {"a": 7.853, "b": 7.752, "c": 10.626}, "sites": [["Tl", "4e", 0, 0.25, 0.6404], ["Sr", "4c", 0.25, 0.25, 0.25], ["In", "4a", 0, 0, 0], ["F", "4e", 0, 0.25, 0.0827], ["F", "4e", 0, 0.25, 0.376], ["F", "16j", 0.1852, 0.0342, 0.867]], "relaxed_in": "r²SCAN", "starting_structure": "a calculated one from the Alexandria database"}, "values": {"sites": {"Tl": {"Vzz_1e21_V_per_m2": 4.78, "asymmetry": 0.1}, "Sr": {"Vzz_1e21_V_per_m2": -7.33, "asymmetry": 0.99, "isotope": "87Sr", "quadrupole_coupling_size_MHz": 54.1, "highest_NQR_line_MHz": 8.26}, "In": {"Vzz_1e21_V_per_m2": 15.6, "asymmetry": 0.02, "Vzz_axis": "along b", "isotope": "115In", "quadrupole_coupling_size_MHz": 292, "highest_NQR_line_MHz": 48.6}, "F1": {"Vzz_1e21_V_per_m2": 4.57, "asymmetry": 0.98}, "F2": {"Vzz_1e21_V_per_m2": 1.43, "asymmetry": 0.17}, "F3": {"Vzz_1e21_V_per_m2": 7.34, "asymmetry": 0.27}}}, "ground_state": {"method": "r²SCAN", "program": "dft", "energy_above_hull_meV_per_atom": 83, "magnetic_order": "none"}, "notes_on_the_results": {"notes": ["Among the atoms of In, Vzz lies along 2 different directions.", "By Löwdin's projections, In's p orbital along the axis of Vzz holds 0.31 electrons, and the two across it 0.34 each on average. These counts move charge from anions to cations, so they compare only between sites with like neighbours, and to about 0.03 electron. In our tests an imbalance of under 0.2 electron followed the gradient poorly.", "Where the asymmetry is near 1, Vzz's sign and axis say little."]}, "run_times": {"this_property": ["r²SCAN single point with electric field gradients (18 atoms, 5×5×5 k-mesh): 17 s on 4 vCPUs (Intel Xeon).", "r²SCAN single point (18 atoms, 5×5×5 k-mesh): 22 s on 4 vCPUs (Intel Xeon).", "Together these used 2.6 vCPU-minutes."]}}